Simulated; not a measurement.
{"material": "A free film of monoclinic (P2₁/c) HfO2 with (001) faces, 5 layers of cations thick, at its crystal's own lattice, bare", "series": ["A free film of monoclinic (P2₁/c) HfO2 with (001) faces, at its crystal's own lattice, bare. What changes is the thickness.", "A free film of a compound in the phase monoclinic (P2₁/c) with (001) faces, 5 layers of cations thick, at its crystal's own lattice, bare. What changes is the compound.", "A free film of HfO2 with faces that come from the fluorite cube's {100}, 5 layers of cations thick, at its crystal's own lattice, bare. What changes is the phase and its face."], "method": "Plane-wave PAW DFT in VASP 6.6.1, with static nuclei and a 600 eV cutoff, on a neutral periodic film of Hf10O20 with 14 Å of vacuum and a dipole correction. It was cut from the crystal's r²SCAN+rVV10 structure (indexed on a cell of 5.087, 5.183 and 5.249 Å at 90.0°, 99.3° and 90.0°), with a face of 5.087 × 5.183 Å at 90.0°. Energies are on a 2×2 k-mesh that is shifted off Γ. Levels are on a 2×2 one with Γ, which can miss a band's edge, and so are HSE06's energies, as differences from r²SCAN+rVV10's. One-shot HSE06 is HSE06's energy and levels on r²SCAN+rVV10's orbitals, without self-consistency. There is no vibrational energy, substrate or electrode. The learned potential PET-MAD, with an electrostatic term of ours, relaxed 162 arrangements of a face on 1 cut between the layers of cations, with the inside held, and then 10 whole films. It also relaxed 3 starts made from the forms that like films take at another thickness or strain, in a smaller cell or in a like compound. With steps from PET-MAD, r²SCAN+rVV10 relaxed 1 structure. No larger cell was searched, and no other phase unless this film or a like one fell into it. Every atom was free, with no symmetry. The other functionals' values are single points on that structure and on its crystal's. By our own marks, a film keeps its phase if at most a twentieth of its middle layers' bonds break, as few are new, and as vectors they lie within 0.42 Å of the crystal's on average. A bond that moves by over 1.2 Å counts as broken.", "known_errors": ["r²SCAN+rVV10's bare surface energies, as means over Wulff shapes, against 17 measured on oxides, nearly all by calorimetry on powders: 28% off on average (our mark is 25%), and 7 are too large in size; the changes between them are 79% off (mark 50%), and 37 of 49 go the right way. This missed our marks. The measurements disagree too: monoclinic ZrO2 has 3.45 J/m² by its heat of solution (Radha et al., 2009), and 1.93 by that of adsorbing water (Drazin and Castro, 2015).", "r²SCAN+rVV10's shifts of the outer atoms, against 18 from diffraction on TiO2, Al2O3, MgO and ZnO: 64% off on average (our mark is 40%), and 12 are too large in size; 16 of 18 have the right sign. This missed our marks.", "The crystals' ionisation energies in HSE06, one-shot or self-consistent, against 9 from photoemission on oxides and GaN: 7% off on average (our mark is 10%), and 3 are too large in size; the changes between them are 71% off (mark 50%), and 24 of 27 go the right way. This missed our marks.", "A search with twice the effort, from another seed, found a lower form, by over 0.02 J/m², in 0 of 40 bare films that keep their phase. The largest gain was 0.00 J/m², or 0% of their mean surface energy.", "The records give the forms so found, but a film with no such start may have missed as much.", "In PBEsol, Quantum ESPRESSO's energies for each area differ from VASP's by 1.1% on average, in 82 of our bare films.", "On average over the 348 of our bare HfO2 films that had both, one-shot HSE06 differs from self-consistent HSE06 by 0.3% in the energy for each area, +0.05 eV (+0.6%) in the ionisation energy and +0.13 eV (+2.5%) in the gap.", "Another code, our DFT code, with its own PAW files, puts the polar, antipolar and tetragonal crystals' r²SCAN+rVV10 energies over the monoclinic's within 2.1 meV per cation of VASP's, and within 3.5%."], "thickness_at_the_crystal's_density_nm": 1.29, "r²SCAN+rVV10_phase": "Of the 28 bonds that its middle has as cut, it has broken 0, and it has made 0 new. As vectors they lie 0.15 Å from the crystal's. The coordination there is 6.5. So it keeps its phase.", "energies": {"about": "The film's energy over that of its crystal, for the area of its two faces, so it's their mean.", "surface_energy_J_per_m2": {"r²SCAN+rVV10": 2.025, "r²SCAN": 1.761, "PBEsol": 1.694, "LDA": 1.982, "one-shot HSE06": 1.611, "HSE06": 1.607, "spread_as_percent_of_the_main_value": 21}, "the_compound's_usual_phase": "monoclinic (P2₁/c)", "the_film's_energy_over_that_phase's_crystal_meV_per_cation": {"r²SCAN+rVV10": 666.3, "r²SCAN": 579.6, "PBEsol": 557.6, "LDA": 652.3, "one-shot HSE06": 530.3, "HSE06": 528.9}}, "r²SCAN+rVV10_stress": {"about": "The film's stress beyond its crystal's, as the mean of its two faces. It's positive where a face would shrink, and x is along the cell's first axis.", "surface_stress_N_per_m": {"xx": 3.06, "yy": 4.28, "xy": 0.02}}, "levels_eV": {"the_top's_vacuum_over_the_bottom's": {"r²SCAN+rVV10": -0.01, "r²SCAN": -0.01, "PBEsol": -0.01, "LDA": -0.01, "HSE06": -0.01}, "about_the_edges": "Against the vacuum beside each face. The film's own edges are its last filled and first empty levels, wherever in the film they lie. The crystal's edges are those of the bulk, placed by the mean potential at the middle layers' cations, so they leave out surface states and confinement.", "the_film's_own_edges": {"r²SCAN+rVV10": {"top": {"ionisation_energy": 7.39, "electron_affinity": 3.21}, "bottom": {"ionisation_energy": 7.4, "electron_affinity": 3.22}, "gap": 4.18}, "one-shot HSE06": {"top": {"ionisation_energy": 8.16, "electron_affinity": 2.77}, "bottom": {"ionisation_energy": 8.17, "electron_affinity": 2.78}, "gap": 5.39}, "HSE06": {"top": {"ionisation_energy": 8.1, "electron_affinity": 2.85}, "bottom": {"ionisation_energy": 8.11, "electron_affinity": 2.85}, "gap": 5.26}}, "the_crystal's_edges": {"r²SCAN+rVV10": {"top": {"ionisation_energy": 7.78, "electron_affinity": 3.22}, "bottom": {"ionisation_energy": 7.78, "electron_affinity": 3.23}, "gap": 4.55}, "one-shot HSE06": {"top": {"ionisation_energy": 8.52, "electron_affinity": 2.76}, "bottom": {"ionisation_energy": 8.52, "electron_affinity": 2.77}, "gap": 5.76}, "HSE06": {"top": {"ionisation_energy": 8.49, "electron_affinity": 2.84}, "bottom": {"ionisation_energy": 8.5, "electron_affinity": 2.84}, "gap": 5.66}}}, "r²SCAN+rVV10_structure": {"about": "Coordinations are Hoppe's effective ones, with their weighted bond lengths. An anion's charge is Bader's, with its hydrogens'. A face's anions are those down to 1.2 Å under its outer layer of cations.", "space_group_within_0.05_A": "P2_1", "its_cut_leaves_two_like_faces": true, "the_crystal": {"coordination": 6.8, "bond_A": 2.125, "bader_charge_e": 2.65, "anions": ["4 O on 3 cations at 2.08 Å, -1.30 e", "4 O on 4 cations at 2.19 Å, -1.35 e"]}, "layers_of_cations_from_the_top": {"coordination": [4.9, 6.3, 6.5, 6.3, 4.9], "bond_A": [2.053, 2.112, 2.118, 2.112, 2.053], "bader_charge_e": [2.59, 2.65, 2.65, 2.65, 2.59]}, "spacings_between_them_A": [2.633, 2.629, 2.629, 2.633], "their_changes_from_the_crystal's_percent": [1.7, 1.5, 1.5, 1.7], "each_face's_anions_and_any_foreign_ones_inside": {"top": ["2 O on 2 cations at 2.03 Å, -1.27 e", "1 O on 3 cations at 2.04 Å, -1.27 e", "1 O on 4 cations at 2.23 Å, -1.36 e"], "bottom": ["2 O on 2 cations at 2.03 Å, -1.27 e", "1 O on 3 cations at 2.04 Å, -1.27 e", "1 O on 4 cations at 2.23 Å, -1.36 e"]}, "cell_A": [[5.087, 0.0, 0.0], [0.0, 5.183, 0.0], [0.0, 0.0, 26.6]], "fractional_positions": {"O": "0.4543 0.7938 0.7362; 0.9996 0.3059 0.7242; 0.9392 0.7989 0.6737; 0.5403 0.2506 0.6593; 0.4728 0.7370 0.6396; 0.0844 0.1852 0.6217; 0.0008 0.6879 0.5764; 0.6271 0.2491 0.5567; 0.5409 0.7601 0.5425; 0.1674 0.3187 0.5220; 0.0816 0.8187 0.4780; 0.7082 0.2601 0.4575; 0.6218 0.7491 0.4433; 0.2481 0.1879 0.4236; 0.1646 0.6854 0.3783; 0.7761 0.2369 0.3605; 0.7086 0.7505 0.3406; 0.3095 0.2988 0.3263; 0.2492 0.8056 0.2758; 0.7942 0.2937 0.2638", "Hf": "0.6956 0.5484 0.7022; 0.2310 0.0375 0.6934; 0.7617 0.9597 0.6058; 0.3188 0.4579 0.5918; 0.8434 0.5457 0.5075; 0.4056 0.0457 0.4925; 0.9301 0.9580 0.4082; 0.4872 0.4597 0.3942; 0.0178 0.5373 0.3066; 0.5531 0.0481 0.2978"}}, "run_times": ["a crystal's r²SCAN+rVV10 relaxation in VASP, with steps from PET-MAD, 3 runs (12 to 24 atoms): 415 to 482 s each on 16 vCPUs (AMD EPYC).", "a search of the faces with the learned potential PET-MAD, 2 runs (30 atoms): 107 to 222 s each on 16 vCPUs (AMD EPYC, Intel Xeon).", "a film's r²SCAN+rVV10 relaxation in VASP, with steps from PET-MAD (30 atoms): 358 s on 16 vCPUs (AMD EPYC).", "relaxations with the learned potential PET-MAD (30 atoms): 31 s on 8 vCPUs (AMD EPYC).", "a film's single points in VASP, in r²SCAN+rVV10, r²SCAN, PBEsol and the LDA, with Bader's charges by critic2 (30 atoms): 558 s on 16 vCPUs (Intel Xeon).", "a film's one-shot HSE06 single point in VASP, after one in r²SCAN+rVV10 (30 atoms): 339 s on 16 vCPUs (Intel Xeon).", "a film's HSE06 single point in VASP, after one in r²SCAN+rVV10 (30 atoms): 1,894 s on 16 vCPUs (AMD EPYC).", "a crystal's single points in VASP, in r²SCAN+rVV10, r²SCAN, PBEsol and the LDA, with Bader's charges by critic2 (12 atoms): 188 s on 8 vCPUs (AMD EPYC).", "a crystal's one-shot HSE06 single point in VASP, after one in r²SCAN+rVV10, 2 runs (12 atoms): 135 to 137 s each on 8 vCPUs (AMD EPYC).", "a crystal's HSE06 single point in VASP, after one in r²SCAN+rVV10 (12 atoms): 495 s on 16 vCPUs (AMD EPYC).", "a crystal's single points in VASP, in r²SCAN+rVV10, r²SCAN, PBEsol and the LDA, with Bader's charges by critic2 (12 atoms): 176 s on 16 vCPUs (AMD EPYC).", "a crystal's HSE06 single point in VASP, after one in r²SCAN+rVV10 (12 atoms): 583 s on 32 vCPUs (AMD EPYC).", "a crystal's r²SCAN+rVV10 relaxation in VASP, with steps from PET-MAD, 6 runs (12 atoms): 264 to 519 s each on 8 vCPUs (AMD EPYC)."]}